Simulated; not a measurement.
{"formula": "NaUBr4", "space_group": "C2/m", "property": "Bader charges", "method": {"name": "r²SCAN+rVV10, with Bader's analysis of the density", "program": "our DFT code", "known_error": "In our tests on over 100 crystals, our DFT code's and VASP's mean charges of an element differed by 0.01 e in the median, and by about 0.3 e at most, in perchlorates, where our DFT code's match a calculation with all the electrons."}, "notes": ["A Bader charge is not an oxidation state: in a salt it's usually smaller, and in an alloy it also counts how the atoms share the space.", "Our own script averages the atoms' charges, and gives any maximum of the density on a bond between two like atoms of a non-metal or metalloid to those atoms.", "The values leave out spin–orbit coupling.", "The remaining notes are on the crystal's structure and ground state.", "A partly filled 5f shell has several states in r²SCAN, and a calculation can end in one that is up to 0.1 eV per atom above the lowest, with another gap and another ranking of the magnetic orders.", "The ground state's moments on uranium are the spins alone, without the orbital moments that spin–orbit coupling brings. The real moments on uranium, and their order, may be quite different, or they may vanish.", "r²SCAN puts the filled 5f levels of uranium too high and the empty ones too low, so the real gap may be much wider than r²SCAN's, as it was by 1.5 to 2 eV in our tests of three dioxides.", "With spin–orbit coupling a gap in r²SCAN+rVV10 is usually too narrow, so it needn't be nearer the real one than the gap without.", "r²SCAN+rVV10 can choose the wrong magnetic order, or give one to a crystal that really has none."], "caution": "The crystal's structure or ground state is in some doubt; see the notes after the results.", "values": {"mean_charges_e": {"Na": 0.88, "U": 1.99, "Br": -0.72}, "mean_basin_volumes_Å3": {"Na": 9.7, "U": 22.6, "Br": 41.2}}, "structure": {"cell": {"a": 12.681, "b": 4.346, "c": 7.401, "beta": 100.96}, "sites": [["Na", "2a", 0, 0, 0], ["U", "2d", 0, 0.5, 0.5], ["Br", "4i", 0.13, 0, 0.3842], ["Br", "4i", 0.3775, 0, 0.1332]], "relaxed_in": "r²SCAN+rVV10", "starting_structure": "a calculated one from the Alexandria database"}, "ground_state": {"method": "r²SCAN+rVV10", "program": "our DFT code", "energy_above_hull_meV_per_atom": 75, "magnetic_order": "ferromagnetic", "kind_of_order_is_decided_in_this_method": false}, "notes_on_the_results": {"notes": ["The remaining notes are on the crystal's structure and ground state.", "The magnetic order is undecided, since the lowest states are too close to rank with confidence.", "The gap depends on the order: in r²SCAN+rVV10 and on the same k-points, another state, with opposed spins and no net moment, has a gap that is 0.15 eV wider."]}, "run_times": {"this_property": ["Our DFT code, r²SCAN+rVV10 single point with Bader charges (6 atoms, 240 k-points, spin-polarised): 3.1 min on 16 vCPUs (Intel Xeon)."]}}